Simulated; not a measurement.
{"formula": "LaCoZr2N4", "space_group": "Cmcm", "property": "electric field gradients and quadrupole couplings", "method": {"name": "r²SCAN", "program": "dft", "known_error": "In our tests on 74 crystals, none a known magnet or with a U, 83 quadrupole couplings lay typically 10% from the measured ones, but small ones can be far off, and in four salts with nearly degenerate d orbitals Fe's Mössbauer splittings were mostly 1.6 to 3 times too large."}, "notes": ["The gradients are for atoms at rest. Vzz is the tensor's principal value of largest size. A coupling is the size of eQVzz/h, for the isotope's tabulated quadrupole moment Q (Stone, IAEA, INDC(NDS)-0833, 2021). A site's number counts its element's sites in the structure's order.", "The remaining notes are on the crystal's structure and ground state.", "r²SCAN can give a metal moments that are too large, or that the real one lacks, and can choose the wrong order."], "caution": "Some of these results are doubtful; see the notes after them.", "values": {"sites": {"La": {"Vzz_1e21_V_per_m2": -9.45, "asymmetry": 0.8, "isotope": "139La", "quadrupole_coupling_size_MHz": 47.1, "highest_NQR_line_MHz": 9.4}, "Co": {"Vzz_1e21_V_per_m2": 5.23, "asymmetry": 0.32, "isotope": "59Co", "quadrupole_coupling_size_MHz": 53.1, "highest_NQR_line_MHz": 11.3}, "Zr": {"Vzz_1e21_V_per_m2": -3.26, "asymmetry": 0.91, "isotope": "91Zr", "quadrupole_coupling_size_MHz": 13.9, "highest_NQR_line_MHz": 3.72}, "N1": {"Vzz_1e21_V_per_m2": 1.37, "asymmetry": 0.7, "isotope": "14N", "quadrupole_coupling_size_MHz": 0.675, "highest_NQR_line_MHz": 0.625}, "N2": {"Vzz_1e21_V_per_m2": -2.01, "asymmetry": 0.69, "isotope": "14N", "quadrupole_coupling_size_MHz": 0.995, "highest_NQR_line_MHz": 0.917}, "N3": {"Vzz_1e21_V_per_m2": -0.57, "asymmetry": 0.92, "isotope": "14N", "quadrupole_coupling_size_MHz": 0.282, "highest_NQR_line_MHz": 0.276}}}, "structure": {"cell": {"a": 3.31, "b": 11.122, "c": 11.135}, "sites": [["La", "4c", 0, 0.0996, 0.25], ["Co", "4c", 0, 0.8376, 0.25], ["Zr", "8f", 0, 0.3667, 0.0528], ["N", "4a", 0, 0, 0], ["N", "4c", 0, 0.4346, 0.25], ["N", "8f", 0, 0.2653, 0.6109]], "relaxed_in": "r²SCAN", "starting_structure": "a calculated one from the Alexandria database"}, "ground_state": {"method": "r²SCAN", "program": "dft", "energy_above_hull_meV_per_atom": 0, "magnetic_order": "antiferromagnetic"}, "notes_on_the_results": {"notes": ["By Löwdin's projections, Co's d orbitals hold 7.57 electrons, and dxy + dx²−y² − (dxz + dyz)/2 − dz² is +0.13, with z along the axis of Vzz. These counts move charge from anions to cations, so they compare only between sites with like neighbours, and to about 0.03 electron. A positive imbalance makes Vzz more positive, but uneven p orbitals, which aren't counted, often outweigh it.", "At La, Zr, N1, N2 and N3, a coarser mesh of k-points may change the gradient by up to a quarter, or by 0.04 × 10²¹ V/m² where it is small.", "The gradients are those of the magnetic state, whose order, uneven filling of the orbitals or slight distortion can give a site a gradient or an asymmetry that the structure's symmetry forbids. Where it makes a site's atoms differ, the largest is given. Vzz runs from +3.00 to +5.23 at Co, from −2.01 to −1.52 at N2 and from −0.57 to −0.49 at N3. An NQR line leaves out the hyperfine field of that order, which would split it.", "Where the asymmetry is near 1, Vzz's sign and axis say little.", "The remaining notes are on the crystal's structure and ground state.", "A non-collinear magnetic order, of which none was calculated, is likely to be lower.", "In its magnetic order, a distortion shifts atoms by up to 0.02 Å, which is averaged out in the structure that is given.", "The ground state's bands, in r²SCAN, touch or overlap only slightly, and that functional can close a real gap."]}, "run_times": {"this_property": ["r²SCAN single point with electric field gradients, 2 runs (64 atoms, spin-polarised): 5.6 min (72 k-points) and 15 min (126 k-points) on 16 vCPUs (AMD EPYC).", "r²SCAN single point (64 atoms, 144 k-points, spin-polarised): 22 min on 16 vCPUs (AMD EPYC).", "Together these used 12 vCPU-hours."]}}